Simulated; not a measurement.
{"formula": "La4Al3Si", "space_group": "Pmm2", "property": "plasma frequency and Fermi velocity", "method": {"name": "r²SCAN", "program": "The DFT code and BoltzTraP2 26.3.1", "known_error": "In our tests on 28 metals, its plasma frequencies missed the measured ones by 13% in the median and were mostly too high, most of all in the magnets Fe and FeSn, at 1.7 and 2.6 times the measured."}, "notes": ["BoltzTraP2 interpolated the bands from 238 irreducible k-points. The sums over the Fermi surface are at 300 K, without spin–orbit coupling. The plasma frequency is Drude's, unscreened. All electrons are taken to have one mean free path λ, which isn't calculated. Correlations that make electrons heavier are left out.", "These are the figures of the magnetic order that is given, and can change much with that order.", "The remaining notes are on the crystal's structure and ground state.", "r²SCAN can give a metal moments that are too large, or that the real one lacks, and can choose the wrong order."], "values": {"plasma_frequency_eV": 2.01, "rms_fermi_velocity_1e5_m_per_s": 2.56, "resistivity_times_mean_free_path_1e-16_ohm_m2": 34.3, "lowest_plasma_frequency_eV": 0.77, "highest_plasma_frequency_eV": 3.05, "resistivity_times_mean_free_path_along_best_axis_1e-16_ohm_m2": 15.7, "resistivity_times_mean_free_path_along_worst_axis_1e-16_ohm_m2": 204}, "structure": {"cell": {"a": 4.249, "b": 4.643, "c": 11.692}, "sites": [["La", "1a", 0, 0, 0], ["La", "1b", 0, 0.5, 0.4991], ["La", "1c", 0.5, 0, 0.278], ["La", "1d", 0.5, 0.5, 0.7889], ["Al", "1a", 0, 0, 0.709], ["Al", "1b", 0, 0.5, 0.2012], ["Al", "1c", 0.5, 0, 0.5755], ["Si", "1d", 0.5, 0.5, 0.0737]], "relaxed_in": "r²SCAN", "starting_structure": "a calculated one from the Alexandria database"}, "ground_state": {"method": "r²SCAN", "program": "dft", "energy_above_hull_meV_per_atom": 33, "magnetic_order": "antiferromagnetic"}, "notes_on_the_results": {"notes": ["The plasma frequency is 3.05 eV along a, 1.50 along b and 0.77 along c, with a root mean square of 2.01. On their own k-mesh, these sums have 0.68 states per eV and atom at the Fermi level.", "The resistivity times λ is 15.7 × 10⁻¹⁶ Ω m² along a, 52.5 along b and 204 along c, with a harmonic mean of 34.3."]}, "run_times": {"this_property": ["r²SCAN single point with band energies, 5 runs (16 atoms, 216 k-points, spin-polarised): from 88 s (bands at 52 k-points) to 4.0 min (bands at 320 k-points) on 16 vCPUs (AMD EPYC), summing to 14 min.", "BoltzTraP2, band interpolation and Boltzmann transport, 3 runs (16 atoms, 26 bands): from 5 s (52 irreducible k-points) to 8 s (102 irreducible k-points) on 4 vCPUs (Intel Xeon), summing to 19 s.", "Together these used 3.7 vCPU-hours."]}}